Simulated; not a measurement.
{"formula": "Ba2MgReO6", "space_group": "Fm-3m", "property": "surface energy and work function", "of": {"face": "(1 1 1)", "terminations": ["Mg, with BaO3 at 1.21 Å beneath it as cut", "BaO3, with Re at 1.13 Å beneath it as cut"]}, "method": {"name": "r²SCAN on a slab", "program": "dft", "known_error": "In our r²SCAN tests on four faces of Fe and Ni, work functions were 0.25 to 1.0 eV too low, and Fe's mean surface energy matched measurement; other magnets' are untested."}, "notes": ["The slab was started in the crystal's magnetic order, and no other was tried at the face.", "The surface stress is rough: in our test on one face of a metal, it went from 0.8 to 1.9 N/m with the mesh and the thickness.", "The moments are sizes, for each element's outermost atoms, however deep those lie. Each is within a sphere whose radius is about 0.4 of its atom's shortest bond, so a change in that bond at the face changes the value by that alone.", "The cut breaks 21.2 Ba–O (2.86 Å) and 10.6 Mg–O (2.12 Å) bonds per nm², for the two new faces together.", "The slab's two sides differ, so its energy and stress are their means, and any pair of numbers is in the order of the terminations.", "The slab is bare and stoichiometric. A learned potential (PET-OMat) chose its cut and starting positions, from which r²SCAN relaxed it, with its middle held. A reconstruction may have been missed, and no other thickness was tried.", "The values leave out spin–orbit coupling.", "The remaining notes are on the crystal's structure and ground state.", "Without a U, r²SCAN can turn an insulating oxide or halide with moments into a metal.", "The magnetic orders were compared without spin–orbit coupling, which is strong on Re, and can change which is lowest.", "r²SCAN can give a metal moments that are too large, or that the real one lacks, and can choose the wrong order."], "caution": "The crystal's structure or ground state is in some doubt; see the notes after the results.", "values": {"mean_surface_energy_J_per_m2": 1.17, "work_function_eV": [2.32, 2.5], "mean_tensile_surface_stress_averaged_over_directions_N_per_m": -0.5, "outer_atoms_move_out_from_slab_middle_A": [{"Mg": -0.39}, {"O": -0.08, "Ba": -0.05}], "moment_within_spheres_of_topmost_atoms_μB": [{"Re": 0.79}, {"Re": 0.02}], "their_moment_within_spheres_in_the_crystal_μB": [{"Re": 0.47}, {"Re": 0.47}]}, "structure": {"cell": {"a": 8.084}, "sites": [["Ba", "8c", 0.25, 0.25, 0.25], ["Mg", "4a", 0, 0, 0], ["Re", "4b", 0.5, 0.5, 0.5], ["O", "24e", 0.2616, 0, 0]], "relaxed_in": "r²SCAN", "starting_structure": "a measured one from the Crystallography Open Database", "slab": {"atoms": 30, "thickness_A": 14.0, "surface_cell": {"a": 5.72, "b": 5.72, "gamma": 120.0}}}, "ground_state": {"method": "r²SCAN", "program": "dft", "energy_above_hull_meV_per_atom": 0, "magnetic_order": "ferromagnetic"}, "notes_on_the_results": {"notes": ["Another cut of this face gives 1.15 J/m².", "The remaining notes are on the crystal's structure and ground state.", "The Re ions lie on a symmetry axis and, by a rough count from the net moment, may have their d level partly filled. Uniform strains that split it led to no clearly lower state, but no run started from a Jahn–Teller distortion that alternates from ion to ion. So r²SCAN could have missed a gap that needs such a distortion, or an order of the orbitals or charges."]}, "run_times": {"this_property": ["The learned potential PET-OMat, first guess at the structure, which DFT may not use (10 atoms): 10 s on 4 vCPUs (AMD EPYC).", "The learned potential PET-OMat, screening and relaxations of candidate slabs, 3 runs (at most 96 atoms): from 63 s (1 face) to 3.5 min (7 faces) on 16 vCPUs, summing to 7.2 min.", "r²SCAN relaxation in a fixed cell, 5 runs (spin-polarised, cell with vacuum): from 44 s (30 atoms, 49 k-points, 7 steps) to 2.8 min (60 atoms, 28 k-points, 9 steps) on 16 vCPUs (AMD EPYC), summing to 7.3 min.", "r²SCAN single point, 8 runs (spin-polarised): from 37 s (10 atoms, 1,700 k-points) to 2.3 min (20 atoms, 840 k-points) on 16 vCPUs (AMD EPYC), summing to 10 min.", "r²SCAN single point (10 atoms, 1,400 k-points, spin-polarised): 2.1 min on 4 vCPUs (AMD EPYC).", "Together these used 6.8 vCPU-hours.", "These runs were for 5 cuts of its faces together."]}}